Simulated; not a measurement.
{"formula": "Ca2InBr5", "space_group": "Cmcm", "property": "orbital make-up of the electronic states", "method": {"name": "r²SCAN+rVV10, with Löwdin's projections of the states", "program": "our DFT code", "known_error": "In our tests on 61 crystals, our DFT code and VASP agreed within 0.05 eV on a centre and 1 point on a share nine times in ten, but another choice of orbitals often changes a share by 10 to 60% of itself, and typically moves a centre by 0.1 eV, or by 0.3 for an early metal's d and 0.7 for a metal's p."}, "notes": ["Our DFT code projects the states on free atoms' orbitals, made orthogonal by Löwdin's method, and our own script averages over energy, so counts and shares are approximate.", "A shell's centre is the mean energy of the middle 80% of its filled states, over all its element's atoms, and its marks are the means around their 10% and 90% points. Its count includes its share of the bonds, so a formally empty shell has one too.", "Energies are from the valence-band top, and states are counted down to −17 eV. A shell may have gaps between its marks, so its centre is a mean and needn't be a level. Weight in a distant band can pull a mark far out, and the centre too.", "The shares of the highest filled and the lowest empty state are means over any states that are degenerate with them. Those within 0.3 eV can differ, since a flatter band nearby can outweigh that state.", "The rest of the states lies in shells that aren't named, such as most elements' outer s, or in no orbital, as between the atoms. Most metals' empty p shells aren't projected on, so their neighbours' counts and shares take in part of that weight.", "The empty d shell of Ca is projected on for the shares, and not for the counts.", "The d shell of Ca is wide enough to take in part of the neighbours' states, so its weight in the filled states can be too high.", "These states are calculated without spin–orbit coupling, which would split Br 4p and In 5p.", "The remaining notes are on the crystal's structure and ground state.", "The gap of a halide in r²SCAN+rVV10 is typically 25 to 35% too narrow, by our tests."], "structure": {"cell": {"a": 5.731, "b": 12.981, "c": 14.174}, "sites": [["Ca", "8f", 0, 0.1477, 0.0601], ["In", "4c", 0, 0.4646, 0.25], ["Br", "4c", 0, 0.2293, 0.25], ["Br", "8f", 0, 0.0581, 0.6252], ["Br", "8f", 0, 0.3455, 0.5374]], "relaxed_in": "r²SCAN+rVV10", "starting_structure": "a calculated one from the Alexandria database"}, "values": {"filled_shells": {"In 5s": {"electrons_per_atom": 2.0, "centre_eV": -2.16, "lower_mark_eV": -4.0, "upper_mark_eV": -0.1}, "In 5p": {"electrons_per_atom": 0.8, "centre_eV": null, "lower_mark_eV": null, "upper_mark_eV": -1.1}, "Br 4p": {"electrons_per_atom": 5.7, "centre_eV": -2.15, "lower_mark_eV": -3.3, "upper_mark_eV": -1.2}}, "shares_within_0.3_eV_of_the_valence_band_top_percent": {"Br 4p": 50, "In 5s": 44, "In 5p": 3, "Ca 3d": 1, "the rest": 1}, "shares_within_0.3_eV_of_the_conduction_band_bottom_percent": {"In 5p": 73, "Ca 3d": 12, "Br 4p": 4, "the rest": 11}, "shares_of_the_highest_filled_state_percent": {"Br 4p": 54, "In 5s": 42, "In 5p": 2, "Ca 3d": 1, "the rest": 1}, "shares_of_the_lowest_empty_state_percent": {"In 5p": 77, "Ca 3d": 4, "Br 4p": 3, "the rest": 15}}, "ground_state": {"method": "r²SCAN+rVV10", "program": "our DFT code", "energy_above_hull_meV_per_atom": 31, "magnetic_order": "none"}, "notes_on_the_results": {"notes": ["Part of In 5p lies far down, among the s bands, which pull its lower mark down to −14.2 eV, and can pull its centre too, which comes out at −4.00 eV, so neither is given as a value."]}, "run_times": {"this_property": ["Our DFT code, r²SCAN+rVV10 single point with density of states, 2 runs (16 atoms, 75 k-points, 484-point k-mesh for the density of states): 33 to 61 s each on 16 vCPUs.", "Of these, the runs added for the analysis of the shells (methods run: r²SCAN+rVV10) used 16 vCPU-minutes.", "Of these, the runs added for the analysis of the band edges (methods run: r²SCAN+rVV10) used 8.8 vCPU-minutes.", "A calculation may also rest on runs that weren't added for it."]}}